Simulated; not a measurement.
{"formula": "Hf2CoCu", "space_group": "Fm-3m", "property": "Bader charges", "method": {"name": "r²SCAN, with Bader's analysis of the density", "program": "our DFT code", "known_error": "In our tests on over 100 crystals, our DFT code's and VASP's mean charges of an element differed by 0.01 e in the median, and by about 0.3 e at most, in perchlorates, where our DFT code's match a calculation with all the electrons."}, "notes": ["A Bader charge is not an oxidation state: in a salt it's usually smaller, and in an alloy it also counts how the atoms share the space.", "Our own script averages the atoms' charges, and gives any maximum of the density on a bond between two like atoms of a non-metal or metalloid to those atoms.", "Electrons between the atoms, as in an electride, count as an atom's unless the density has a maximum there.", "The values leave out spin–orbit coupling.", "The remaining notes are on the crystal's structure and ground state.", "r²SCAN puts the magnetic metals Cr, Fe and Co too low in energy beside many of their compounds, so one that has been made can seem unstable, most of all where that element is among its competing phases.", "r²SCAN can give a metal moments that are too large, or that the real one lacks, and can choose the wrong order."], "structure": {"cell": {"a": 6.395}, "sites": [["Hf", "8c", 0.25, 0.25, 0.25], ["Co", "4a", 0, 0, 0], ["Cu", "4b", 0.5, 0.5, 0.5]], "relaxed_in": "r²SCAN", "starting_structure": "a calculated one from the Alexandria database"}, "values": {"mean_charges_e": {"Hf": 1.33, "Co": -1.46, "Cu": -1.21}, "mean_basin_volumes_Å3": {"Hf": 14.7, "Co": 18.7, "Cu": 17.2}}, "ground_state": {"method": "r²SCAN", "program": "our DFT code", "energy_above_hull_meV_per_atom": 56, "magnetic_order": "ferromagnetic"}, "run_times": {"this_property": ["Our DFT code, r²SCAN single point with Bader charges (4 atoms, 15×15×15 k-mesh, spin-polarised): 78 s on 4 vCPUs (Intel Xeon)."]}}